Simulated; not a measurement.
{"formula": "NpFe4P12", "space_group": "Im-3", "property": "magnetic ordering temperature, exchange couplings and magnons", "method": {"name": "r²SCAN fit to collinear orders' energies, with a classical Monte Carlo", "program": "The DFT code and UppASD 6.0.2", "known_error": "Our tests had too few crystals with such spins to give its error."}, "notes": ["The couplings are from the energies of collinear orders, with the relaxed crystal held. 4 runs were made, in cells of up to 34 atoms. The k-meshes have 48 to 54 points.", "The Curie–Weiss temperature is much rougher than an ordering temperature, and can have the wrong sign where couplings compete.", "With the same couplings, quantum spins S would have mean-field and Curie–Weiss temperatures (S + 1)/S times as large as these classical ones.", "The remaining notes are on the crystal's structure and ground state.", "A partly filled 5f shell has several states in r²SCAN, and a calculation can end in one that is up to 0.1 eV per atom above the lowest, with another gap and another ranking of the magnetic orders.", "The ground state's moments on neptunium are the spins alone, without the orbital moments that spin–orbit coupling brings. The real moments on neptunium, and their order, may be quite different, or they may vanish.", "r²SCAN can choose the wrong magnetic order, or give one to a crystal that really has none."], "caution": "The crystal's structure or ground state is in some doubt; see the notes after the results.", "values": {"curie_temperature_K": null}, "structure": {"cell": {"a": 7.743}, "sites": [["Np", "2a", 0, 0, 0], ["Fe", "8c", 0.25, 0.25, 0.25], ["P", "24g", 0, 0.151, 0.35]], "relaxed_in": "r²SCAN", "starting_structure": "a calculated one from the Materials Project"}, "ground_state": {"method": "r²SCAN", "program": "dft", "energy_above_hull_meV_per_atom": 0, "magnetic_order": "ferromagnetic"}, "notes_on_the_results": {"notes": ["Because of the f moments of Np, none of the figures below is given as a value.", "They are fitted to E = −Σ J e·e over pairs of unit vectors, so a positive J favours parallel spins. There are 2 couplings, out to 7.7 Å, which take in those of longer bonds. They have as many terms as there are energies, so nothing tests the fit. The spins are Np 3.0 μB, by the orders' net moments. Spin–orbit coupling is left out, and the functional describes the f moments of Np badly, so what follows may be far from the truth.", "The chief couplings in meV, each with the first atom's number of such neighbours: Np–Np +3.09 (8 at 6.71 Å), +1.85 (6 at 7.74 Å).", "All of one atom's couplings add up to: Np +35.8 meV.", "In the model this order is stable against every small turn, so no spiral, canting or other order lies lower.", "In a classical Monte Carlo (UppASD) it orders at 112 K, against 138 K in mean field. The Curie–Weiss temperature is +138 K for these classical spins.", "Magnons, by UppASD's linear spin-wave theory without anisotropy: their band is 33 meV wide, and the stiffness D of ħω = Dq² is 197 meV Å². That is an exchange stiffness A of 1.0 pJ/m.", "The remaining notes are on the crystal's structure and ground state.", "In r²SCAN, a gap as narrow as this crystal's is often half the real one, or less."]}, "run_times": {"this_property": ["r²SCAN single point, 4 runs (34 atoms, spin-polarised): from 41 s (54 k-points) to 53 s (48 k-points) on 16 vCPUs (Intel Xeon), summing to 3.1 min.", "UppASD, classical Heisenberg Monte Carlo temperature scan with the model's ground state and spin waves (1 spin and 7 couplings per cell, supercells of some thousands of spins): 36 s on 16 vCPUs (Intel Xeon).", "Together these used 59 vCPU-minutes."]}}